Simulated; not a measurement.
{"material": "amorphous Si₀.₇Hf₀.₃O₂ on 4H-SiC", "family": "amorphous insulators on GaN and silicon carbide", "design": {"channel": "4H-SiC", "host": "Si", "guest": "Hf", "share": 0.3, "nitrogen": 0}, "what": "one periodic stack of amorphous Si₀.₇Hf₀.₃O₂ and 4H-SiC(0001), with two interfaces", "formula": "Hf10C120H24O80Si144", "method": "Quenched from the melt with the learned potential PET-MAD, and partly relaxed in r²SCAN with the channel's inner planes held. The barriers use this stack's line-up, HSE06 edges for the channel, and dielectric-dependent PBE0 edges for the vibrating glass. The channel is two mirrored halves, whose backs are capped with hydrogen and face each other across a gap.", "check_against_measurements": {"summary": "Barriers for holes were compared with 18 photoemission values from three groups, mostly of simple oxides on GaN. A change of insulator within one group's values was 0.63 eV off, against 1.03 eV for predicting no change, but among the metal oxides alone it was hardly better than predicting no change. Barriers for electrons failed the same check (1.6 eV off, no better than no change), and oxynitrides, the interface's own dipole and the other properties are unchecked.", "properties": {"barrier for holes": {"bar": "missed, with an error in a change of 0.63 eV, where 0.5 was allowed and predicting no change gives 1.03", "least_change_taken_as_resolved": "0.65 eV"}}, "failed": {"barrier for electrons": "an error in a change of 1.63 eV, against a bar of 0.50 and 1.60 for predicting no change"}}, "known_limit": "Against 12 measured cases on GaN and SiC, ten of this method's conduction edges were within about 0.8 eV, as often high as low. MgO's was about 3 eV too low, and that of an oxide of Al and Ti 1.5 eV too high. So a change in the barrier for electrons between insulators was no better than predicting none.", "caveats": ["By our own rule, a cell is partly crystallised if its cations' strongest Bragg peak is over half a perfect crystal's. Glassy ones have 0.15 to 0.4 of it, and some lie between.", "The hybrid's gaps of these glasses can miss those of real films by about 2 eV either way. Silica's is 9.9 eV against a measured 8.9 (Afanas'ev and Stesmans, 2000), and MgO's barriers on GaN are 2.3 eV for holes and 0.1 for electrons, against a measured 1.2 and 2.8 (Supardan and colleagues, 2019)."], "against_photoemission": "This very pair wasn't compared. In the check's SiO₂ on 4H-SiC, the insulator's conduction edge over the channel's valence edge is 0.13 eV above one group's measured value, and the barrier for holes is 0.88 eV above one group's measured value. This design may miss by another amount.", "quench_ps": 13.8, "partly_crystallised": false, "strongest_bragg_peak_of_the_cations": 0.21, "barriers_ev": {"electrons": 2.149, "holes": 3.159}, "r2scan_gap_at_one_k_point_ev": 3.003, "largest_force_left_ev_angstrom": 0.082, "structure_from_learned_potential": {"lattice_angstrom": [[9.228, 5.328, 0.0], [-9.228, 5.328, 0.0], [0.0, 0.0, 45.442]], "sites_fractional": [["Si", 0.9905, 0.4997, 0.6041], ["Si", 0.1687, 0.8324, 0.6052], ["Si", 0.0071, 0.01, 0.6059], ["Si", 0.1594, 0.334, 0.6024], ["Si", 0.3322, 0.6688, 0.6031], ["Si", 0.3366, 0.1686, 0.6026], ["Si", 0.493, 0.4934, 0.6006], ["Si", 0.6665, 0.8326, 0.6025], ["Si", 0.498, 0.9991, 0.6018], ["Si", 0.6636, 0.333, 0.599], ["Si", 0.8203, 0.6623, 0.6055], ["Si", 0.8266, 0.1638, 0.6038], ["C", 0.1629, 0.665, 0.5901], ["C", 0.33, 0.999, 0.5892], ["C", 0.1692, 0.1704, 0.5894], ["C", 0.3285, 0.5007, 0.5896], ["C", 0.5, 0.8332, 0.5887], ["C", 0.497, 0.3312, 0.5864], ["C", 0.6611, 0.6641, 0.5887], ["C", 0.8358, 0.0012, 0.5902], ["C", 0.6637, 0.165, 0.5885], ["C", 0.8291, 0.5037, 0.5886], ["C", 0.997, 0.833, 0.594], ["C", 0.9924, 0.333, 0.5895], ["Si", 0.1659, 0.6664, 0.5482], ["Si", 0.3324, 0.9996, 0.5477], ["Si", 0.167, 0.1671, 0.5478], ["Si", 0.3322, 0.5004, 0.5476], ["Si", 0.5, 0.8331, 0.5474], ["Si", 0.4991, 0.3327, 0.5462], ["Si", 0.6662, 0.6661, 0.5474], ["Si", 0.8345, 0.0006, 0.5482], ["Si", 0.6663, 0.1659, 0.5471], ["Si", 0.8331, 0.5017, 0.5474], ["Si", 0.9994, 0.8332, 0.5493], ["Si", 0.9983, 0.3332, 0.5479], ["C", 0.1667, 0.5, 0.5339], ["C", 0.3333, 0.8333, 0.5339], ["C", 0.1667, 1.0, 0.5339], ["C", 0.3333, 0.3333, 0.5339], ["C", 0.5, 0.6667, 0.5339], ["C", 0.5, 0.1667, 0.5339], ["C", 0.6667, 0.5, 0.5339], ["C", 0.8333, 0.8333, 0.5339], ["C", 0.6667, 1.0, 0.5339], ["C", 0.8333, 0.3333, 0.5339], ["C", 0.0, 0.6667, 0.5339], ["C", 0.0, 0.1667, 0.5339], ["Si", 0.1667, 0.5, 0.4922], ["Si", 0.3333, 0.8333, 0.4922], ["Si", 0.1667, 1.0, 0.4922], ["Si", 0.3333, 0.3333, 0.4922], ["Si", 0.5, 0.6667, 0.4922], ["Si", 0.5, 0.1667, 0.4922], ["Si", 0.6667, 0.5, 0.4922], ["Si", 0.8333, 0.8333, 0.4922], ["Si", 0.6667, 1.0, 0.4922], ["Si", 0.8333, 0.3333, 0.4922], ["Si", 0.0, 0.6667, 0.4922], ["Si", 0.0, 0.1667, 0.4922], ["C", 0.1667, 0.6667, 0.4784], ["C", 0.3333, 0.0, 0.4784], ["C", 0.1667, 0.1667, 0.4784], ["C", 0.3333, 0.5, 0.4784], ["C", 0.5, 0.8333, 0.4784], ["C", 0.5, 0.3333, 0.4784], ["C", 0.6667, 0.6667, 0.4784], ["C", 0.8333, 0.0, 0.4784], ["C", 0.6667, 0.1667, 0.4784], ["C", 0.8333, 0.5, 0.4784], ["C", 0.0, 0.8333, 0.4784], ["C", 0.0, 0.3333, 0.4784], ["Si", 0.1667, 0.6667, 0.4368], ["Si", 0.3333, 0.0, 0.4368], ["Si", 0.1667, 0.1667, 0.4368], ["Si", 0.3333, 0.5, 0.4368], ["Si", 0.5, 0.8333, 0.4368], ["Si", 0.5, 0.3333, 0.4368], ["Si", 0.6667, 0.6667, 0.4368], ["Si", 0.8333, 0.0, 0.4368], ["Si", 0.6667, 0.1667, 0.4368], ["Si", 0.8333, 0.5, 0.4368], ["Si", 0.0, 0.8333, 0.4368], ["Si", 0.0, 0.3333, 0.4368], ["C", 1.0, 0.5, 0.4231], ["C", 0.1667, 0.8333, 0.4231], ["C", 0.0, 0.0, 0.4231], ["C", 0.1667, 0.3333, 0.4231], ["C", 0.3333, 0.6667, 0.4231], ["C", 0.3333, 0.1667, 0.4231], ["C", 0.5, 0.5, 0.4231], ["C", 0.6667, 0.8333, 0.4231], ["C", 0.5, 1.0, 0.4231], ["C", 0.6667, 0.3333, 0.4231], ["C", 0.8333, 0.6667, 0.4231], ["C", 0.8333, 0.1667, 0.4231], ["Si", 1.0, 0.5, 0.3814], ["Si", 0.1667, 0.8333, 0.3814], ["Si", 0.0, 0.0, 0.3814], ["Si", 0.1667, 0.3333, 0.3814], ["Si", 0.3333, 0.6667, 0.3814], ["Si", 0.3333, 0.1667, 0.3814], ["Si", 0.5, 0.5, 0.3814], ["Si", 0.6667, 0.8333, 0.3814], ["Si", 0.5, 1.0, 0.3814], ["Si", 0.6667, 0.3333, 0.3814], ["Si", 0.8333, 0.6667, 0.3814], ["Si", 0.8333, 0.1667, 0.3814], ["C", 0.1667, 0.6667, 0.3676], ["C", 0.3333, 0.0, 0.3676], ["C", 0.1667, 0.1667, 0.3676], ["C", 0.3333, 0.5, 0.3676], ["C", 0.5, 0.8333, 0.3676], ["C", 0.5, 0.3333, 0.3676], ["C", 0.6667, 0.6667, 0.3676], ["C", 0.8333, 0.0, 0.3676], ["C", 0.6667, 0.1667, 0.3676], ["C", 0.8333, 0.5, 0.3676], ["C", 0.0, 0.8333, 0.3676], ["C", 0.0, 0.3333, 0.3676], ["H", 0.1667, 0.6667, 0.344], ["H", 0.3333, 0.0, 0.344], ["H", 0.1667, 0.1667, 0.344], ["H", 0.3333, 0.5, 0.344], ["H", 0.5, 0.8333, 0.344], ["H", 0.5, 0.3333, 0.344], ["H", 0.6667, 0.6667, 0.344], ["H", 0.8333, 0.0, 0.344], ["H", 0.6667, 0.1667, 0.344], ["H", 0.8333, 0.5, 0.344], ["H", 0.0, 0.8333, 0.344], ["H", 0.0, 0.3333, 0.344], ["Si", 0.9965, 0.503, 0.9983], ["Si", 0.17, 0.8368, 0.9988], ["Si", 0.9992, 0.0024, 0.0017], ["Si", 0.1641, 0.335, 0.0003], ["Si", 0.3362, 0.6737, 0.9971], ["Si", 0.3301, 0.1693, 0.9998], ["Si", 0.5009, 0.5041, 0.0007], ["Si", 0.6687, 0.8373, 0.0013], ["Si", 0.5014, 0.0061, 0.9998], ["Si", 0.6647, 0.3405, 0.0003], ["Si", 0.8343, 0.6703, 0.0012], ["Si", 0.834, 0.1671, 0.0003], ["C", 0.1678, 0.6687, 0.012], ["C", 0.3334, 0.0034, 0.0135], ["C", 0.166, 0.1693, 0.0143], ["C", 0.3338, 0.5055, 0.0124], ["C", 0.5, 0.8371, 0.0129], ["C", 0.4975, 0.3358, 0.0141], ["C", 0.6661, 0.6693, 0.0144], ["C", 0.8333, 0.0023, 0.0158], ["C", 0.6683, 0.1732, 0.0129], ["C", 0.832, 0.5019, 0.0143], ["C", 0.0037, 0.8366, 0.0137], ["C", 0.9985, 0.3369, 0.0132], ["Si", 0.1671, 0.6669, 0.0545], ["Si", 0.333, 0.0003, 0.0552], ["Si", 0.1666, 0.1671, 0.0556], ["Si", 0.3335, 0.5016, 0.0549], ["Si", 0.4994, 0.8336, 0.055], ["Si", 0.4996, 0.3337, 0.0556], ["Si", 0.6664, 0.6669, 0.0557], ["Si", 0.8333, 0.0004, 0.0562], ["Si", 0.6671, 0.1681, 0.0551], ["Si", 0.8331, 0.4998, 0.0555], ["Si", 0.0012, 0.8339, 0.0554], ["Si", 0.9995, 0.334, 0.055], ["C", 0.1667, 0.5, 0.0691], ["C", 0.3333, 0.8333, 0.0691], ["C", 0.1667, 1.0, 0.0691], ["C", 0.3333, 0.3333, 0.0691], ["C", 0.5, 0.6667, 0.0691], ["C", 0.5, 0.1667, 0.0691], ["C", 0.6667, 0.5, 0.0691], ["C", 0.8333, 0.8333, 0.0691], ["C", 0.6667, 1.0, 0.0691], ["C", 0.8333, 0.3333, 0.0691], ["C", 0.0, 0.6667, 0.0691], ["C", 0.0, 0.1667, 0.0691], ["Si", 0.1667, 0.5, 0.1108], ["Si", 0.3333, 0.8333, 0.1108], ["Si", 0.1667, 1.0, 0.1108], ["Si", 0.3333, 0.3333, 0.1108], ["Si", 0.5, 0.6667, 0.1108], ["Si", 0.5, 0.1667, 0.1108], ["Si", 0.6667, 0.5, 0.1108], ["Si", 0.8333, 0.8333, 0.1108], ["Si", 0.6667, 1.0, 0.1108], ["Si", 0.8333, 0.3333, 0.1108], ["Si", 0.0, 0.6667, 0.1108], ["Si", 0.0, 0.1667, 0.1108], ["C", 0.1667, 0.6667, 0.1247], ["C", 0.3333, 0.0, 0.1247], ["C", 0.1667, 0.1667, 0.1247], ["C", 0.3333, 0.5, 0.1247], ["C", 0.5, 0.8333, 0.1247], ["C", 0.5, 0.3333, 0.1247], ["C", 0.6667, 0.6667, 0.1247], ["C", 0.8333, 0.0, 0.1247], ["C", 0.6667, 0.1667, 0.1247], ["C", 0.8333, 0.5, 0.1247], ["C", 0.0, 0.8333, 0.1247], ["C", 0.0, 0.3333, 0.1247], ["Si", 0.1667, 0.6667, 0.1662], ["Si", 0.3333, 0.0, 0.1662], ["Si", 0.1667, 0.1667, 0.1662], ["Si", 0.3333, 0.5, 0.1662], ["Si", 0.5, 0.8333, 0.1662], ["Si", 0.5, 0.3333, 0.1662], ["Si", 0.6667, 0.6667, 0.1662], ["Si", 0.8333, 0.0, 0.1662], ["Si", 0.6667, 0.1667, 0.1662], ["Si", 0.8333, 0.5, 0.1662], ["Si", 0.0, 0.8333, 0.1662], ["Si", 0.0, 0.3333, 0.1662], ["C", 1.0, 0.5, 0.18], ["C", 0.1667, 0.8333, 0.18], ["C", 0.0, 0.0, 0.18], ["C", 0.1667, 0.3333, 0.18], ["C", 0.3333, 0.6667, 0.18], ["C", 0.3333, 0.1667, 0.18], ["C", 0.5, 0.5, 0.18], ["C", 0.6667, 0.8333, 0.18], ["C", 0.5, 1.0, 0.18], ["C", 0.6667, 0.3333, 0.18], ["C", 0.8333, 0.6667, 0.18], ["C", 0.8333, 0.1667, 0.18], ["Si", 1.0, 0.5, 0.2216], ["Si", 0.1667, 0.8333, 0.2216], ["Si", 0.0, 0.0, 0.2216], ["Si", 0.1667, 0.3333, 0.2216], ["Si", 0.3333, 0.6667, 0.2216], ["Si", 0.3333, 0.1667, 0.2216], ["Si", 0.5, 0.5, 0.2216], ["Si", 0.6667, 0.8333, 0.2216], ["Si", 0.5, 1.0, 0.2216], ["Si", 0.6667, 0.3333, 0.2216], ["Si", 0.8333, 0.6667, 0.2216], ["Si", 0.8333, 0.1667, 0.2216], ["C", 0.1667, 0.6667, 0.2355], ["C", 0.3333, 0.0, 0.2355], ["C", 0.1667, 0.1667, 0.2355], ["C", 0.3333, 0.5, 0.2355], ["C", 0.5, 0.8333, 0.2355], ["C", 0.5, 0.3333, 0.2355], ["C", 0.6667, 0.6667, 0.2355], ["C", 0.8333, 0.0, 0.2355], ["C", 0.6667, 0.1667, 0.2355], ["C", 0.8333, 0.5, 0.2355], ["C", 0.0, 0.8333, 0.2355], ["C", 0.0, 0.3333, 0.2355], ["H", 0.1667, 0.6667, 0.2591], ["H", 0.3333, 0.0, 0.2591], ["H", 0.1667, 0.1667, 0.2591], ["H", 0.3333, 0.5, 0.2591], ["H", 0.5, 0.8333, 0.2591], ["H", 0.5, 0.3333, 0.2591], ["H", 0.6667, 0.6667, 0.2591], ["H", 0.8333, 0.0, 0.2591], ["H", 0.6667, 0.1667, 0.2591], ["H", 0.8333, 0.5, 0.2591], ["H", 0.0, 0.8333, 0.2591], ["H", 0.0, 0.3333, 0.2591], ["Si", 0.6728, 0.3882, 0.8341], ["O", 0.7772, 0.6435, 0.6422], ["O", 0.8379, 0.9864, 0.9182], ["O", 0.0419, 0.0499, 0.6414], ["O", 0.7918, 0.4408, 0.8076], ["Hf", 0.8121, 0.4636, 0.6711], ["Si", 0.734, 0.2035, 0.8807], ["O", 0.0305, 0.7923, 0.9155], ["O", 0.2163, 0.71, 0.9117], ["O", 0.6843, 0.0304, 0.8767], ["O", 0.2087, 0.5579, 0.8657], ["O", 0.8478, 0.0314, 0.7429], ["Si", 0.1009, 0.608, 0.8792], ["O", 0.1508, 0.2014, 0.902], ["O", 0.2818, 0.9675, 0.7676], ["O", 0.984, 0.4683, 0.7451], ["Si", 0.1183, 0.6952, 0.8179], ["O", 0.5352, 0.6321, 0.6787], ["O", 0.9084, 0.9991, 0.8513], ["O", 0.7697, 0.2024, 0.7728], ["O", 0.4846, 0.4723, 0.7835], ["O", 0.3398, 0.6902, 0.6394], ["O", 0.6495, 0.3349, 0.6349], ["O", 0.1621, 0.3294, 0.965], ["O", 0.6908, 0.2711, 0.8536], ["Si", 0.5081, 0.3364, 0.6515], ["O", 0.0483, 0.7312, 0.7896], ["O", 0.6554, 0.2123, 0.9101], ["O", 0.9577, 0.5141, 0.8971], ["O", 0.8027, 0.2893, 0.6859], ["O", 0.9574, 0.1569, 0.6829], ["Hf", 0.2772, 0.3246, 0.9321], ["Si", 0.1225, 0.1865, 0.8011], ["Si", 0.8027, 0.1464, 0.6752], ["O", 0.2401, 0.2811, 0.6825], ["Si", 0.6503, 0.6484, 0.848], ["O", 0.9522, 0.5981, 0.6995], ["Si", 0.5963, 0.4534, 0.9418], ["O", 0.4682, 0.3292, 0.9211], ["O", 0.2678, 0.2135, 0.7856], ["Hf", 0.9544, 0.1133, 0.8866], ["O", 0.3848, 0.8542, 0.6877], ["Hf", 0.8478, 0.857, 0.7285], ["O", 0.1713, 0.7336, 0.7374], ["O", 0.3306, 0.1762, 0.9637], ["Hf", 0.2856, 0.5141, 0.8302], ["O", 0.831, 0.6644, 0.9663], ["O", 0.1082, 0.5373, 0.8096], ["Hf", 0.9211, 0.3993, 0.784], ["Hf", 0.329, 0.496, 0.6918], ["Hf", 0.906, 0.5945, 0.9323], ["O", 0.5041, 0.0222, 0.9644], ["Si", 0.4395, 0.8453, 0.8116], ["O", 0.3187, 0.993, 0.9132], ["Si", 0.8636, 0.9278, 0.8195], ["O", 0.0241, 0.0094, 0.8035], ["O", 0.7711, 0.9803, 0.7994], ["O", 0.5909, 0.3926, 0.682], ["O", 0.1715, 0.3004, 0.8285], ["O", 0.1397, 0.3295, 0.638], ["Hf", 0.502, 0.6391, 0.7592], ["O", 0.4833, 0.803, 0.9055], ["Si", 0.8393, 0.1004, 0.7732], ["O", 0.2829, 0.8232, 0.8198], ["Si", 0.3523, 0.6764, 0.9247], ["O", 0.2038, 0.8368, 0.641], ["Si", 0.3514, 0.8403, 0.6534], ["O", 0.3504, 0.6926, 0.9604], ["O", 0.7605, 0.754, 0.8219], ["O", 0.3678, 0.4925, 0.7321], ["O", 0.9592, 0.4987, 0.6389], ["O", 0.1732, 0.5434, 0.6988], ["Si", 0.5228, 0.9242, 0.7111], ["O", 0.6988, 0.5285, 0.8535], ["O", 0.9829, 0.5099, 0.9629], ["O", 0.1833, 0.8388, 0.9625], ["O", 0.981, 0.0014, 0.9658], ["O", 0.0094, 0.2298, 0.7836], ["O", 0.9071, 0.2661, 0.8815], ["O", 0.7046, 0.7018, 0.7512], ["O", 0.3243, 0.5189, 0.9171], ["O", 0.4776, 0.5597, 0.8418], ["O", 0.8026, 0.1467, 0.639], ["Si", 0.1904, 0.8489, 0.9268], ["O", 0.4813, 0.4613, 0.6359], ["Si", 0.4563, 0.0563, 0.7645], ["O", 0.5057, 0.5023, 0.9637], ["O", 0.6883, 0.8528, 0.9654], ["Si", 0.5817, 0.8565, 0.8757], ["O", 0.3679, 0.1869, 0.6388], ["O", 0.8322, 0.1399, 0.9646], ["O", 0.4868, 0.9814, 0.6375], ["O", 0.5076, 0.0391, 0.7321], ["O", 0.5058, 0.2258, 0.7687], ["Hf", 0.4839, 0.1453, 0.9349], ["Si", 0.4443, 0.3086, 0.7893], ["O", 0.5129, 0.9829, 0.7898], ["Si", 0.6904, 0.7209, 0.6628], ["O", 0.646, 0.3524, 0.9629], ["Si", 0.8339, 0.9942, 0.9527], ["O", 0.6689, 0.0059, 0.6905], ["O", 0.0623, 0.6847, 0.8519], ["O", 0.0262, 0.8728, 0.743], ["O", 0.5068, 0.3047, 0.822], ["O", 0.8139, 0.8107, 0.6865], ["O", 0.6754, 0.8238, 0.638], ["O", 0.6631, 0.762, 0.8739], ["Si", 0.0968, 0.1978, 0.6621], ["O", 0.4103, 0.6913, 0.7964], ["Si", 0.073, 0.5842, 0.7189], ["Si", 0.1304, 0.8278, 0.7593], ["O", 0.5212, 0.8012, 0.7316], ["O", 0.7132, 0.548, 0.9182], ["O", 0.5018, 0.8405, 0.844]]}, "structure_after_r2scan": {"lattice_angstrom": [[9.228, 5.328, 0.0], [-9.228, 5.328, 0.0], [0.0, 0.0, 45.442]], "sites_fractional": [["Si", 0.991, 0.497, 0.6044], ["Si", 0.1698, 0.8306, 0.6055], ["Si", 0.0073, 0.0077, 0.6057], ["Si", 0.1603, 0.3321, 0.6025], ["Si", 0.3331, 0.6668, 0.603], ["Si", 0.3373, 0.1663, 0.6025], ["Si", 0.4934, 0.4914, 0.601], ["Si", 0.6681, 0.8311, 0.6026], ["Si", 0.4988, 0.9973, 0.602], ["Si", 0.6645, 0.3314, 0.5991], ["Si", 0.8218, 0.6605, 0.6053], ["Si", 0.8275, 0.1615, 0.6036], ["C", 0.1632, 0.663, 0.5903], ["C", 0.3307, 0.9971, 0.5892], ["C", 0.1699, 0.1688, 0.5894], ["C", 0.3294, 0.4988, 0.5898], ["C", 0.5013, 0.8318, 0.5888], ["C", 0.4981, 0.3301, 0.5866], ["C", 0.6614, 0.6621, 0.589], ["C", 0.8363, 0.9995, 0.5901], ["C", 0.6645, 0.1636, 0.5886], ["C", 0.8302, 0.5017, 0.5887], ["C", 0.9982, 0.8315, 0.5941], ["C", 0.9935, 0.3311, 0.5897], ["Si", 0.1657, 0.6659, 0.5484], ["Si", 0.3324, 0.9993, 0.5478], ["Si", 0.1672, 0.1668, 0.5479], ["Si", 0.3324, 0.5001, 0.5477], ["Si", 0.5004, 0.8329, 0.5476], ["Si", 0.4993, 0.3325, 0.5464], ["Si", 0.6659, 0.6656, 0.5476], ["Si", 0.8346, 0.0003, 0.5482], ["Si", 0.6663, 0.1656, 0.5473], ["Si", 0.8332, 0.5013, 0.5475], ["Si", 0.9996, 0.8329, 0.5493], ["Si", 0.9984, 0.3329, 0.5481], ["C", 0.1667, 0.5, 0.5339], ["C", 0.3333, 0.8333, 0.5339], ["C", 0.1667, 1.0, 0.5339], ["C", 0.3333, 0.3333, 0.5339], ["C", 0.5, 0.6667, 0.5339], ["C", 0.5, 0.1667, 0.5339], ["C", 0.6667, 0.5, 0.5339], ["C", 0.8333, 0.8333, 0.5339], ["C", 0.6667, 1.0, 0.5339], ["C", 0.8333, 0.3333, 0.5339], ["C", 0.0, 0.6667, 0.5339], ["C", 0.0, 0.1667, 0.5339], ["Si", 0.1667, 0.5, 0.4922], ["Si", 0.3333, 0.8333, 0.4922], ["Si", 0.1667, 1.0, 0.4922], ["Si", 0.3333, 0.3333, 0.4922], ["Si", 0.5, 0.6667, 0.4922], ["Si", 0.5, 0.1667, 0.4922], ["Si", 0.6667, 0.5, 0.4922], ["Si", 0.8333, 0.8333, 0.4922], ["Si", 0.6667, 1.0, 0.4922], ["Si", 0.8333, 0.3333, 0.4922], ["Si", 0.0, 0.6667, 0.4922], ["Si", 0.0, 0.1667, 0.4922], ["C", 0.1667, 0.6667, 0.4784], ["C", 0.3333, 0.0, 0.4784], ["C", 0.1667, 0.1667, 0.4784], ["C", 0.3333, 0.5, 0.4784], ["C", 0.5, 0.8333, 0.4784], ["C", 0.5, 0.3333, 0.4784], ["C", 0.6667, 0.6667, 0.4784], ["C", 0.8333, 0.0, 0.4784], ["C", 0.6667, 0.1667, 0.4784], ["C", 0.8333, 0.5, 0.4784], ["C", 0.0, 0.8333, 0.4784], ["C", 0.0, 0.3333, 0.4784], ["Si", 0.1667, 0.6667, 0.4368], ["Si", 0.3333, 0.0, 0.4368], ["Si", 0.1667, 0.1667, 0.4368], ["Si", 0.3333, 0.5, 0.4368], ["Si", 0.5, 0.8333, 0.4368], ["Si", 0.5, 0.3333, 0.4368], ["Si", 0.6667, 0.6667, 0.4368], ["Si", 0.8333, 0.0, 0.4368], ["Si", 0.6667, 0.1667, 0.4368], ["Si", 0.8333, 0.5, 0.4368], ["Si", 0.0, 0.8333, 0.4368], ["Si", 0.0, 0.3333, 0.4368], ["C", 1.0, 0.5, 0.4231], ["C", 0.1667, 0.8333, 0.4231], ["C", 0.0, 0.0, 0.4231], ["C", 0.1667, 0.3333, 0.4231], ["C", 0.3333, 0.6667, 0.4231], ["C", 0.3333, 0.1667, 0.4231], ["C", 0.5, 0.5, 0.4231], ["C", 0.6667, 0.8333, 0.4231], ["C", 0.5, 1.0, 0.4231], ["C", 0.6667, 0.3333, 0.4231], ["C", 0.8333, 0.6667, 0.4231], ["C", 0.8333, 0.1667, 0.4231], ["Si", 1.0, 0.5, 0.3814], ["Si", 0.1667, 0.8333, 0.3814], ["Si", 0.0, 0.0, 0.3814], ["Si", 0.1667, 0.3333, 0.3814], ["Si", 0.3333, 0.6667, 0.3814], ["Si", 0.3333, 0.1667, 0.3814], ["Si", 0.5, 0.5, 0.3814], ["Si", 0.6667, 0.8333, 0.3814], ["Si", 0.5, 1.0, 0.3814], ["Si", 0.6667, 0.3333, 0.3814], ["Si", 0.8333, 0.6667, 0.3814], ["Si", 0.8333, 0.1667, 0.3814], ["C", 0.1667, 0.6667, 0.3676], ["C", 0.3333, 0.0, 0.3676], ["C", 0.1667, 0.1667, 0.3676], ["C", 0.3333, 0.5, 0.3676], ["C", 0.5, 0.8333, 0.3676], ["C", 0.5, 0.3333, 0.3676], ["C", 0.6667, 0.6667, 0.3676], ["C", 0.8333, 0.0, 0.3676], ["C", 0.6667, 0.1667, 0.3676], ["C", 0.8333, 0.5, 0.3676], ["C", 0.0, 0.8333, 0.3676], ["C", 0.0, 0.3333, 0.3676], ["H", 0.1667, 0.6667, 0.344], ["H", 0.3333, 0.0, 0.344], ["H", 0.1667, 0.1667, 0.344], ["H", 0.3333, 0.5, 0.344], ["H", 0.5, 0.8333, 0.344], ["H", 0.5, 0.3333, 0.344], ["H", 0.6667, 0.6667, 0.344], ["H", 0.8333, 0.0, 0.344], ["H", 0.6667, 0.1667, 0.344], ["H", 0.8333, 0.5, 0.344], ["H", 0.0, 0.8333, 0.344], ["H", 0.0, 0.3333, 0.344], ["Si", 0.9982, 0.5007, 0.9986], ["Si", 0.1711, 0.8343, 0.9988], ["Si", 0.0001, 0.0004, 0.0017], ["Si", 0.1655, 0.3328, 0.0003], ["Si", 0.3378, 0.671, 0.9974], ["Si", 0.3314, 0.167, 0.9998], ["Si", 0.5029, 0.5018, 0.0007], ["Si", 0.6694, 0.8352, 0.0014], ["Si", 0.5023, 0.0037, 0.0], ["Si", 0.6665, 0.3377, 0.0006], ["Si", 0.8357, 0.668, 0.0009], ["Si", 0.835, 0.1652, 0.0004], ["C", 0.1693, 0.6669, 0.0121], ["C", 0.3341, 0.0012, 0.0134], ["C", 0.167, 0.1673, 0.0143], ["C", 0.3355, 0.5032, 0.0123], ["C", 0.501, 0.8353, 0.013], ["C", 0.4991, 0.3338, 0.0141], ["C", 0.6676, 0.6677, 0.0142], ["C", 0.8341, 0.0005, 0.0159], ["C", 0.6694, 0.1709, 0.0131], ["C", 0.8333, 0.5002, 0.0143], ["C", 0.0046, 0.8347, 0.0134], ["C", 0.9998, 0.3348, 0.0132], ["Si", 0.1674, 0.6666, 0.0545], ["Si", 0.3329, 0.9999, 0.0551], ["Si", 0.1667, 0.1665, 0.0555], ["Si", 0.3338, 0.5011, 0.0548], ["Si", 0.4996, 0.8333, 0.055], ["Si", 0.4997, 0.3333, 0.0555], ["Si", 0.6667, 0.6666, 0.0556], ["Si", 0.8334, 0.0001, 0.0562], ["Si", 0.6674, 0.1678, 0.0552], ["Si", 0.8332, 0.4995, 0.0555], ["Si", 0.0013, 0.8335, 0.0552], ["Si", 0.9996, 0.3335, 0.055], ["C", 0.1667, 0.5, 0.0691], ["C", 0.3333, 0.8333, 0.0691], ["C", 0.1667, 1.0, 0.0691], ["C", 0.3333, 0.3333, 0.0691], ["C", 0.5, 0.6667, 0.0691], ["C", 0.5, 0.1667, 0.0691], ["C", 0.6667, 0.5, 0.0691], ["C", 0.8333, 0.8333, 0.0691], ["C", 0.6667, 1.0, 0.0691], ["C", 0.8333, 0.3333, 0.0691], ["C", 0.0, 0.6667, 0.0691], ["C", 0.0, 0.1667, 0.0691], ["Si", 0.1667, 0.5, 0.1108], ["Si", 0.3333, 0.8333, 0.1108], ["Si", 0.1667, 1.0, 0.1108], ["Si", 0.3333, 0.3333, 0.1108], ["Si", 0.5, 0.6667, 0.1108], ["Si", 0.5, 0.1667, 0.1108], ["Si", 0.6667, 0.5, 0.1108], ["Si", 0.8333, 0.8333, 0.1108], ["Si", 0.6667, 1.0, 0.1108], ["Si", 0.8333, 0.3333, 0.1108], ["Si", 0.0, 0.6667, 0.1108], ["Si", 0.0, 0.1667, 0.1108], ["C", 0.1667, 0.6667, 0.1247], ["C", 0.3333, 0.0, 0.1247], ["C", 0.1667, 0.1667, 0.1247], ["C", 0.3333, 0.5, 0.1247], ["C", 0.5, 0.8333, 0.1247], ["C", 0.5, 0.3333, 0.1247], ["C", 0.6667, 0.6667, 0.1247], ["C", 0.8333, 0.0, 0.1247], ["C", 0.6667, 0.1667, 0.1247], ["C", 0.8333, 0.5, 0.1247], ["C", 0.0, 0.8333, 0.1247], ["C", 0.0, 0.3333, 0.1247], ["Si", 0.1667, 0.6667, 0.1662], ["Si", 0.3333, 0.0, 0.1662], ["Si", 0.1667, 0.1667, 0.1662], ["Si", 0.3333, 0.5, 0.1662], ["Si", 0.5, 0.8333, 0.1662], ["Si", 0.5, 0.3333, 0.1662], ["Si", 0.6667, 0.6667, 0.1662], ["Si", 0.8333, 0.0, 0.1662], ["Si", 0.6667, 0.1667, 0.1662], ["Si", 0.8333, 0.5, 0.1662], ["Si", 0.0, 0.8333, 0.1662], ["Si", 0.0, 0.3333, 0.1662], ["C", 1.0, 0.5, 0.18], ["C", 0.1667, 0.8333, 0.18], ["C", 0.0, 0.0, 0.18], ["C", 0.1667, 0.3333, 0.18], ["C", 0.3333, 0.6667, 0.18], ["C", 0.3333, 0.1667, 0.18], ["C", 0.5, 0.5, 0.18], ["C", 0.6667, 0.8333, 0.18], ["C", 0.5, 1.0, 0.18], ["C", 0.6667, 0.3333, 0.18], ["C", 0.8333, 0.6667, 0.18], ["C", 0.8333, 0.1667, 0.18], ["Si", 1.0, 0.5, 0.2216], ["Si", 0.1667, 0.8333, 0.2216], ["Si", 0.0, 0.0, 0.2216], ["Si", 0.1667, 0.3333, 0.2216], ["Si", 0.3333, 0.6667, 0.2216], ["Si", 0.3333, 0.1667, 0.2216], ["Si", 0.5, 0.5, 0.2216], ["Si", 0.6667, 0.8333, 0.2216], ["Si", 0.5, 1.0, 0.2216], ["Si", 0.6667, 0.3333, 0.2216], ["Si", 0.8333, 0.6667, 0.2216], ["Si", 0.8333, 0.1667, 0.2216], ["C", 0.1667, 0.6667, 0.2355], ["C", 0.3333, 0.0, 0.2355], ["C", 0.1667, 0.1667, 0.2355], ["C", 0.3333, 0.5, 0.2355], ["C", 0.5, 0.8333, 0.2355], ["C", 0.5, 0.3333, 0.2355], ["C", 0.6667, 0.6667, 0.2355], ["C", 0.8333, 0.0, 0.2355], ["C", 0.6667, 0.1667, 0.2355], ["C", 0.8333, 0.5, 0.2355], ["C", 0.0, 0.8333, 0.2355], ["C", 0.0, 0.3333, 0.2355], ["H", 0.1667, 0.6667, 0.2591], ["H", 0.3333, 0.0, 0.2591], ["H", 0.1667, 0.1667, 0.2591], ["H", 0.3333, 0.5, 0.2591], ["H", 0.5, 0.8333, 0.2591], ["H", 0.5, 0.3333, 0.2591], ["H", 0.6667, 0.6667, 0.2591], ["H", 0.8333, 0.0, 0.2591], ["H", 0.6667, 0.1667, 0.2591], ["H", 0.8333, 0.5, 0.2591], ["H", 0.0, 0.8333, 0.2591], ["H", 0.0, 0.3333, 0.2591], ["Si", 0.6861, 0.3751, 0.8342], ["O", 0.7794, 0.6388, 0.6421], ["O", 0.8385, 0.9823, 0.9183], ["O", 0.0425, 0.0462, 0.6412], ["O", 0.8065, 0.4295, 0.8079], ["Hf", 0.8122, 0.4556, 0.6714], ["Si", 0.7405, 0.1849, 0.8802], ["O", 0.0389, 0.7851, 0.9145], ["O", 0.2261, 0.7031, 0.9118], ["O", 0.6903, 0.0129, 0.8745], ["O", 0.218, 0.5428, 0.8668], ["O", 0.8566, 0.0136, 0.7442], ["Si", 0.1106, 0.5944, 0.8801], ["O", 0.1589, 0.189, 0.9036], ["O", 0.2945, 0.9489, 0.7688], ["O", 0.9926, 0.4503, 0.7448], ["Si", 0.1287, 0.6768, 0.8183], ["O", 0.546, 0.6315, 0.6788], ["O", 0.9246, 0.9782, 0.8534], ["O", 0.7852, 0.1867, 0.7751], ["O", 0.5093, 0.4586, 0.781], ["O", 0.3425, 0.6872, 0.6394], ["O", 0.6505, 0.3329, 0.6351], ["O", 0.1654, 0.3261, 0.9649], ["O", 0.7015, 0.2554, 0.8532], ["Si", 0.5076, 0.3306, 0.6517], ["O", 0.0596, 0.7139, 0.7901], ["O", 0.6593, 0.1914, 0.9094], ["O", 0.9685, 0.5026, 0.8984], ["O", 0.7977, 0.2787, 0.6859], ["O", 0.9609, 0.1549, 0.6829], ["Hf", 0.2837, 0.3156, 0.9335], ["Si", 0.1403, 0.1732, 0.8019], ["Si", 0.8041, 0.139, 0.675], ["O", 0.2434, 0.272, 0.6821], ["Si", 0.6632, 0.6325, 0.8486], ["O", 0.9572, 0.584, 0.7001], ["Si", 0.6029, 0.4492, 0.9419], ["O", 0.4759, 0.3238, 0.921], ["O", 0.2852, 0.2038, 0.7858], ["Hf", 0.9658, 0.101, 0.8871], ["O", 0.3887, 0.8469, 0.6878], ["Hf", 0.8646, 0.847, 0.7281], ["O", 0.179, 0.7164, 0.7376], ["O", 0.3326, 0.1727, 0.9636], ["Hf", 0.2984, 0.5011, 0.8314], ["O", 0.8331, 0.6585, 0.9658], ["O", 0.1195, 0.5191, 0.8102], ["Hf", 0.9339, 0.3858, 0.7842], ["Hf", 0.3393, 0.4877, 0.6909], ["Hf", 0.9132, 0.5897, 0.9322], ["O", 0.5054, 0.0186, 0.9646], ["Si", 0.4504, 0.8225, 0.8113], ["O", 0.3261, 0.9866, 0.9135], ["Si", 0.8825, 0.9128, 0.8211], ["O", 0.0444, 0.9966, 0.8056], ["O", 0.7912, 0.968, 0.8014], ["O", 0.5886, 0.3847, 0.6824], ["O", 0.1879, 0.2876, 0.8293], ["O", 0.142, 0.3266, 0.6382], ["Hf", 0.5139, 0.6213, 0.7577], ["O", 0.4934, 0.7916, 0.9057], ["Si", 0.8556, 0.0854, 0.7747], ["O", 0.2946, 0.8013, 0.8199], ["Si", 0.3607, 0.6685, 0.9253], ["O", 0.2058, 0.8334, 0.6413], ["Si", 0.3535, 0.8365, 0.6534], ["O", 0.3554, 0.6881, 0.9607], ["O", 0.7768, 0.7387, 0.8229], ["O", 0.3764, 0.4752, 0.731], ["O", 0.9584, 0.4923, 0.6393], ["O", 0.1808, 0.5304, 0.6986], ["Si", 0.5284, 0.9088, 0.7106], ["O", 0.7122, 0.513, 0.8544], ["O", 0.9865, 0.5057, 0.9632], ["O", 0.1848, 0.8324, 0.9624], ["O", 0.9807, 0.9983, 0.9659], ["O", 0.0269, 0.2139, 0.784], ["O", 0.9142, 0.2501, 0.8813], ["O", 0.717, 0.689, 0.7489], ["O", 0.3319, 0.5106, 0.9181], ["O", 0.4913, 0.5417, 0.8413], ["O", 0.8044, 0.1424, 0.639], ["Si", 0.1977, 0.842, 0.9267], ["O", 0.4789, 0.4554, 0.6365], ["Si", 0.4688, 0.0372, 0.7652], ["O", 0.5107, 0.497, 0.9635], ["O", 0.6891, 0.8499, 0.9656], ["Si", 0.5908, 0.8386, 0.8757], ["O", 0.3692, 0.1817, 0.6387], ["O", 0.8323, 0.1369, 0.9647], ["O", 0.488, 0.9786, 0.6378], ["O", 0.5194, 0.0232, 0.7327], ["O", 0.5206, 0.2065, 0.7697], ["Hf", 0.4919, 0.1411, 0.9345], ["Si", 0.4617, 0.2953, 0.7889], ["O", 0.5261, 0.9621, 0.7901], ["Si", 0.6998, 0.7209, 0.6625], ["O", 0.6499, 0.3462, 0.9629], ["Si", 0.8339, 0.9916, 0.9528], ["O", 0.6742, 0.994, 0.6901], ["O", 0.0728, 0.6687, 0.8521], ["O", 0.0393, 0.8606, 0.7443], ["O", 0.5207, 0.2938, 0.822], ["O", 0.8263, 0.8079, 0.6859], ["O", 0.6832, 0.824, 0.6382], ["O", 0.672, 0.7436, 0.8747], ["Si", 0.0989, 0.1934, 0.6619], ["O", 0.4212, 0.6697, 0.7957], ["Si", 0.0789, 0.5685, 0.7188], ["Si", 0.142, 0.8117, 0.76], ["O", 0.5233, 0.7816, 0.7303], ["O", 0.7201, 0.54, 0.9178], ["O", 0.5073, 0.8108, 0.8439]]}, "definitions": "The barrier for holes is the channel's valence edge less the insulator's, and that for electrons is the insulator's conduction edge less the channel's. By our own rule, the glass's valence edge passes over one filled level for every 20 anions, which in oxides usually puts it 0.2 to 0.7 eV under the highest, and with nitrogen can put it further. Its conduction edge passes over up to as many empty levels that are spread over fewer than ten atoms.", "run_times": ["r²SCAN and HSE06 on the channel's crystal (8 atoms): 8 s on 16 vCPUs (Intel Xeon).", "melt, quench and vibrations of the glass with PET-MAD, 6 runs (111 atoms): 2,100 to 2,562 s each on 4 vCPUs (AMD EPYC).", "r²SCAN relaxation of the glass in the DFT code, 6 runs (111 atoms): 136 to 384 s each on 16 vCPUs (AMD EPYC, Intel Xeon).", "levels of the glass in the DFT code, once with HSE06 and twice with dielectric-dependent PBE0, 6 runs (111 atoms): 381 to 595 s each on 16 vCPUs (AMD EPYC, Intel Xeon).", "melt and quench of the insulator on the channel with PET-MAD, 10 runs (282 atoms): 1,130 to 2,326 s each on 16 vCPUs (AMD EPYC).", "r²SCAN relaxation of the stack in the DFT code, 10 runs (378 atoms): 210 to 433 s each on 16 vCPUs (AMD EPYC, Intel Xeon)."]}